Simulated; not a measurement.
{"material": "amorphous SiO₂/largely crystalline HfO₂ with an oxide layer of Ge, at 10.9×10¹⁴ cations/cm²", "family": "thinner and thicker dipole layers between amorphous silica and largely crystalline hafnia", "design": {"dopant": "Ge", "codopant": null, "share": 50, "cations": 12}, "added_cations_1e14_per_cm2": {"Ge": 10.88}, "method": "Learned potentials made this structure. NEP89 quenched the two films, and PET-MAD relaxed them, and then, with every mass set to 25 u, melted the middle of the stack at 5000 K, held it at 3200 K for 4.5 ps, cooled it to 1400 K in 9 ps and then to 100 K, and relaxed it. r²SCAN at 500 eV (PAW, Γ point, dipole correction) then relaxed it for up to 12 steps, towards 0.12 eV/Å. Atoms tagged 0 stayed where the potentials put them, and those tagged 2 moved as one body. The undoped stacks' and crystalline oxides' values were calculated beforehand in the DFT code, with the same PAW files. A threshold shift is the vacuum step of a blank, which is the same stack with a layer of HfO₂, less this stack's. The blank's layer has as many cations as this one. What HSE06 adds to the blank is taken from a blank with eight. No cell was tested for whether bonds still join the silica to the hafnia.", "check_against_measurements": "At this dose the method failed its check. With La, Al and Y, mean shifts from the blank were 0.37 V off, where predicting no shift gives 0.29, though the three came out in the measured order. From the stack with no layer, which wasn't the check's zero, they were 0.20 V off. The measured values were interpolated or scaled from other doses, and the other elements and quantities are unchecked at this one. No measured shift was compared for Ge.", "limits": "There is no silicon channel, gate metal or fixed charge, and the layer was put at the interface by hand. The potentials have no explicit long-range electrostatics. PET-MAD's energies favour large dipoles more than r²SCAN's do, so it probably exaggerates differences between layers. The slab's free faces can set its gap. The melt's height is fixed by an assumed volume for each oxide, which the added thickness mostly repeats.", "note": "This is one small glass. Its step scatters from glass to glass by 0.6 to 1.2 V, depending on the layer, so only the mean of many is a prediction. A state's shares are as the DFT code divides it among the atoms, and another division would give other shares.", "zero_of_the_shifts": "The blank only adds HfO₂ to HfO₂, which should shift nothing, yet its vacuum step lies 0.41 ± 0.05 V from that of the stack with no layer, for an unknown cause. So the zero of these shifts is unsure by about that much, and those from the blank were mostly more negative than the measured ones. This layer's mean shift is negative from the blank and positive from the stack with no layer, so the calculation doesn't show which way it moves a threshold.", "threshold_shift_of_all_cells_V": {"mean": -0.323, "standard_error": 0.074, "cells": 127, "mean_from_the_stack_with_no_layer": 0.088}, "r2SCAN": {"vacuum_step_hafnia_less_silica_eV": -1.863, "slab_gap_eV": 3.352, "highest_filled_state_shares": {"O": 0.96, "Si": 0.0, "Hf": 0.01, "Ge": 0.03}, "lowest_empty_state_shares": {"O": 0.46, "Si": 0.0, "Hf": 0.53, "Ge": 0.01}, "threshold_shift_V": 0.612, "largest_force_left_eV_per_angstrom": 0.115, "dopants": {"Ge": {"effective_coordination_number": 3.98, "oxygen_bond_angstrom": 1.752, "share_of_its_oxygens_on_Si": 0.25, "share_of_its_oxygens_on_Hf": 0.42}}, "Si_O_Si_bridges": 43, "oxygens_on_one_Si": 10, "O_O_bonds": 0}, "structure_from_the_learned_potentials": {"cell_angstrom": [10.5, 10.5, 31.0], "elements": "O O O O Si O O Si Si Si O O Si O O O O Si Si O O O O O Si Si O Si O O O O O Si Si Si O Si Si Si Si O O O O O O Si O O O O O O O O O O Si Si Si O O Si O O Si O O O Si O O O Hf O O Hf O O O Hf O O Hf O Hf Hf O O O O Hf Hf Hf O O O Hf Hf O O O O O O O Hf Hf Hf Hf O O Hf Hf O O O O Hf O O Hf Hf O Hf O Hf O O O Hf O O O O O O Hf O O O O O O Ge O O O O Ge Ge O Ge O O O O Ge O O Ge O Ge Ge O Ge O Ge O O O Ge O O O O O O Ge", "tags": "010010111110011101101110100110101000000001110010011010100001000001101110212112121222212221121112211222222211111112221111121121121212121222221211111111111111111111111111111111111111", "positions_angstrom": [[6.782, 2.084, 7.716], [9.322, 8.4, 10.832], [2.41, 1.189, 8.513], [6.141, 0.869, 5.476], [1.808, 7.922, 14.556], [6.708, 7.78, 6.744], [5.398, 7.545, 12.285], [10.28, 1.061, 11.703], [10.371, 5.224, 9.996], [6.086, 8.857, 12.957], [8.759, 0.012, 14.907], [4.824, 8.987, 5.597], [7.979, 6.825, 7.162], [3.558, 3.169, 13.14], [4.843, 8.974, 10.211], [1.421, 7.372, 13.06], [10.348, 5.186, 8.398], [2.278, 0.493, 9.971], [8.431, 7.322, 10.042], [9.706, 1.882, 8.118], [1.173, 1.166, 10.914], [7.44, 9.432, 12.276], [8.97, 5.881, 10.445], [5.014, 4.557, 7.913], [4.95, 10.432, 10.924], [10.426, 5.354, 6.782], [1.465, 5.712, 6.33], [1.629, 5.977, 12.274], [2.056, 9.422, 9.593], [2.702, 5.34, 8.608], [1.077, 6.052, 10.734], [10.083, 3.88, 6.226], [9.998, 2.211, 12.813], [9.359, 0.531, 8.952], [7.016, 2.098, 6.103], [4.957, 0.007, 6.204], [5.346, 5.989, 5.654], [6.513, 0.741, 8.573], [1.21, 9.049, 8.236], [5.143, 7.518, 6.264], [9.977, 2.309, 6.572], [6.896, 7.405, 10.316], [2.411, 1.06, 14.271], [3.209, 5.589, 12.286], [9.336, 6.486, 6.287], [7.905, 10.429, 8.591], [3.591, 0.742, 10.831], [2.366, 6.455, 7.481], [0.948, 1.643, 6.237], [5.08, 10.124, 12.557], [6.044, 0.848, 10.135], [7.331, 5.355, 7.352], [9.114, 8.008, 13.538], [8.602, 1.874, 5.763], [4.117, 3.888, 10.512], [1.222, 7.476, 8.026], [6.362, 3.542, 5.703], [3.753, 7.246, 7.127], [2.174, 0.802, 6.917], [5.358, 7.503, 10.659], [5.979, 4.816, 6.633], [10.334, 9.829, 8.512], [5.356, 10.391, 7.802], [4.13, 4.898, 9.229], [1.809, 9.721, 6.889], [3.105, 8.838, 14.439], [4.173, 4.277, 12.147], [3.577, 0.885, 6.096], [9.2, 0.969, 10.495], [4.647, 6.304, 9.906], [9.018, 9.018, 12.284], [8.545, 7.534, 8.482], [7.635, 5.568, 23.697], [8.707, 4.101, 20.999], [2.383, 6.687, 23.994], [2.381, 6.732, 21.888], [7.469, 2.847, 14.393], [9.385, 1.436, 23.995], [1.146, 3.865, 20.43], [7.633, 8.094, 23.505], [4.566, 5.071, 17.261], [4.133, 4.103, 25.094], [4.125, 2.847, 23.511], [5.883, 8.06, 25.457], [2.383, 1.438, 23.995], [8.741, 9.798, 18.087], [5.885, 6.686, 23.989], [4.132, 9.352, 25.092], [2.386, 5.253, 25.524], [9.51, 1.728, 21.932], [2.432, 2.659, 18.004], [0.63, 8.094, 23.508], [4.736, 9.002, 18.252], [9.174, 8.204, 19.139], [3.828, 0.23, 20.976], [5.886, 5.252, 25.518], [0.631, 2.844, 23.513], [3.402, 10.452, 19.077], [4.201, 7.209, 21.117], [5.884, 1.436, 23.994], [9.384, 2.808, 25.466], [2.381, 8.06, 25.463], [5.883, 0.0, 25.521], [2.384, 0.002, 25.522], [4.133, 0.321, 23.702], [7.633, 2.844, 23.51], [5.868, 6.515, 21.86], [4.409, 3.39, 21.394], [0.552, 0.519, 21.21], [10.447, 4.304, 21.836], [4.045, 0.042, 14.828], [10.206, 5.542, 16.295], [7.642, 4.554, 16.964], [0.633, 9.349, 25.093], [7.634, 9.348, 25.091], [9.384, 10.499, 25.522], [3.796, 5.03, 20.269], [3.969, 10.137, 16.766], [8.378, 7.808, 16.145], [7.558, 2.366, 21.332], [9.797, 6.299, 21.809], [7.634, 0.319, 23.704], [4.108, 1.587, 17.884], [7.508, 5.868, 20.669], [9.383, 8.057, 25.46], [0.792, 7.902, 21.284], [7.719, 7.795, 20.325], [7.635, 4.102, 25.09], [5.717, 1.459, 21.881], [9.382, 5.251, 25.52], [2.368, 1.469, 21.914], [0.634, 4.1, 25.097], [7.862, 1.688, 16.843], [5.882, 2.811, 25.462], [5.714, 2.789, 18.15], [0.634, 0.317, 23.703], [0.636, 5.566, 23.704], [2.382, 2.811, 25.467], [9.385, 6.685, 23.991], [4.125, 8.096, 23.508], [4.099, 2.086, 20.037], [4.132, 5.57, 23.703], [0.569, 1.297, 19.472], [4.86, 9.0, 20.59], [5.991, 0.067, 18.358], [9.337, 8.857, 15.075], [9.919, 9.39, 20.902], [8.924, 6.083, 18.888], [0.556, 7.592, 19.413], [4.079, 2.143, 15.864], [9.911, 3.909, 12.444], [6.721, 7.333, 15.669], [6.248, 3.949, 21.288], [7.496, 1.263, 15.193], [10.047, 3.465, 18.131], [5.981, 0.58, 14.835], [3.751, 7.27, 19.057], [2.217, 6.611, 15.461], [0.995, 2.895, 18.912], [10.258, 3.774, 10.705], [0.558, 8.687, 15.328], [7.648, 0.642, 18.208], [2.085, 9.513, 21.318], [7.026, 4.433, 13.785], [3.519, 5.569, 18.571], [8.506, 4.812, 12.933], [2.866, 2.683, 14.69], [6.315, 5.513, 19.188], [9.231, 4.925, 17.619], [1.726, 3.775, 15.41], [6.566, 5.764, 14.872], [5.732, 4.463, 12.58], [6.13, 4.419, 17.843], [5.787, 7.74, 17.079], [10.115, 10.175, 12.512], [1.907, 5.309, 17.95], [6.154, 8.54, 14.519], [0.772, 4.823, 13.052], [7.909, 1.531, 19.66], [1.438, 5.279, 16.234]]}, "structure_after_r2SCAN": {"cell_angstrom": [10.5, 10.5, 31.0], "elements": "O O O O Si O O Si Si Si O O Si O O O O Si Si O O O O O Si Si O Si O O O O O Si Si Si O Si Si Si Si O O O O O O Si O O O O O O O O O O Si Si Si O O Si O O Si O O O Si O O O Hf O O Hf O O O Hf O O Hf O Hf Hf O O O O Hf Hf Hf O O O Hf Hf O O O O O O O Hf Hf Hf Hf O O Hf Hf O O O O Hf O O Hf Hf O Hf O Hf O O O Hf O O O O O O Hf O O O O O O Ge O O O O Ge Ge O Ge O O O O Ge O O Ge O Ge Ge O Ge O Ge O O O Ge O O O O O O Ge", "tags": "010010111110011101101110100110101000000001110010011010100001000001101110212112121222212221121112211222222211111112221111121121121212121222221211111111111111111111111111111111111111", "positions_angstrom": [[6.782, 2.084, 7.716], [9.33, 8.305, 10.824], [2.41, 1.189, 8.513], [6.141, 0.869, 5.476], [1.842, 7.789, 14.572], [6.708, 7.78, 6.744], [5.372, 7.501, 12.268], [10.31, 0.96, 11.71], [10.382, 5.154, 9.996], [6.101, 8.779, 12.955], [8.792, -0.154, 14.857], [4.824, 8.987, 5.597], [7.979, 6.825, 7.162], [3.66, 3.102, 13.165], [4.936, 8.963, 10.191], [1.442, 7.253, 13.081], [10.348, 5.186, 8.398], [2.308, 0.463, 9.962], [8.439, 7.234, 10.03], [9.706, 1.882, 8.118], [1.205, 1.094, 10.934], [7.462, 9.335, 12.278], [8.972, 5.792, 10.435], [5.014, 4.557, 7.913], [4.998, 10.408, 10.928], [10.426, 5.354, 6.782], [1.465, 5.712, 6.33], [1.665, 5.87, 12.279], [2.087, 9.397, 9.576], [2.702, 5.34, 8.608], [1.084, 5.969, 10.754], [10.083, 3.88, 6.226], [10.042, 2.108, 12.823], [9.359, 0.531, 8.952], [7.016, 2.098, 6.103], [4.957, 0.007, 6.204], [5.346, 5.989, 5.654], [6.513, 0.741, 8.573], [1.21, 9.049, 8.236], [5.143, 7.518, 6.264], [9.977, 2.309, 6.572], [6.904, 7.258, 10.331], [2.463, 0.949, 14.196], [3.25, 5.509, 12.299], [9.336, 6.486, 6.287], [7.905, 10.429, 8.591], [3.629, 0.695, 10.815], [2.366, 6.455, 7.481], [0.948, 1.643, 6.237], [5.112, 10.072, 12.564], [6.067, 0.856, 10.144], [7.331, 5.355, 7.352], [9.144, 7.876, 13.509], [8.602, 1.874, 5.763], [4.141, 3.866, 10.497], [1.222, 7.476, 8.026], [6.362, 3.542, 5.703], [3.753, 7.246, 7.127], [2.174, 0.802, 6.917], [5.373, 7.47, 10.646], [5.979, 4.816, 6.633], [10.334, 9.829, 8.512], [5.356, 10.391, 7.802], [4.13, 4.898, 9.229], [1.809, 9.721, 6.889], [3.132, 8.715, 14.448], [4.226, 4.209, 12.138], [3.577, 0.885, 6.096], [9.224, 0.929, 10.508], [4.602, 6.314, 9.894], [9.039, 8.911, 12.276], [8.545, 7.534, 8.482], [7.764, 5.242, 23.719], [8.833, 3.792, 21.076], [2.512, 6.361, 24.016], [2.517, 6.418, 21.91], [7.466, 2.687, 14.38], [9.514, 1.109, 24.017], [1.244, 3.594, 20.446], [7.762, 7.768, 23.527], [4.685, 4.825, 17.26], [4.262, 3.777, 25.116], [4.254, 2.52, 23.533], [6.012, 7.733, 25.479], [2.512, 1.112, 24.017], [8.839, 9.55, 18.136], [6.014, 6.359, 24.011], [4.261, 9.026, 25.114], [2.515, 4.927, 25.546], [9.62, 1.382, 21.955], [2.526, 2.438, 18.046], [0.759, 7.767, 23.53], [4.805, 8.768, 18.224], [9.282, 7.943, 19.174], [3.962, -0.064, 20.972], [6.015, 4.925, 25.539], [0.76, 2.518, 23.535], [3.49, 10.189, 19.084], [4.335, 6.917, 21.131], [6.013, 1.11, 24.016], [9.513, 2.482, 25.487], [2.51, 7.734, 25.485], [6.012, -0.326, 25.542], [2.513, -0.324, 25.543], [4.262, -0.005, 23.724], [7.762, 2.517, 23.532], [5.986, 6.202, 21.875], [4.528, 3.092, 21.401], [0.679, 0.215, 21.241], [10.572, 4.012, 21.869], [4.078, -0.083, 14.804], [10.294, 5.361, 16.336], [7.759, 4.318, 16.944], [0.762, 9.023, 25.114], [7.763, 9.022, 25.112], [9.513, 10.172, 25.544], [3.925, 4.733, 20.269], [4.059, 9.956, 16.751], [8.408, 7.64, 16.113], [7.675, 2.053, 21.355], [9.933, 6.006, 21.829], [7.763, -0.007, 23.725], [4.185, 1.35, 17.872], [7.642, 5.569, 20.687], [9.512, 7.731, 25.482], [0.936, 7.594, 21.286], [7.837, 7.499, 20.356], [7.764, 3.776, 25.112], [5.838, 1.139, 21.903], [9.511, 4.925, 25.541], [2.5, 1.173, 21.93], [0.763, 3.774, 25.119], [7.969, 1.45, 16.836], [6.011, 2.485, 25.484], [5.808, 2.524, 18.082], [0.763, -0.009, 23.724], [0.764, 5.24, 23.726], [2.511, 2.484, 25.489], [9.514, 6.359, 24.012], [4.254, 7.77, 23.53], [4.251, 1.802, 20.033], [4.262, 5.244, 23.724], [0.675, 1.033, 19.521], [4.978, 8.717, 20.605], [6.097, -0.212, 18.366], [9.368, 8.698, 15.055], [10.051, 9.08, 20.943], [9.051, 5.792, 18.938], [0.676, 7.322, 19.421], [4.095, 1.956, 15.86], [9.975, 3.796, 12.429], [6.761, 7.159, 15.625], [6.365, 3.627, 21.309], [7.546, 1.102, 15.182], [10.136, 3.194, 18.121], [6.024, 0.422, 14.861], [3.889, 6.998, 19.075], [2.276, 6.49, 15.485], [1.069, 2.625, 18.923], [10.291, 3.693, 10.687], [0.583, 8.54, 15.336], [7.741, 0.397, 18.196], [2.221, 9.212, 21.338], [7.071, 4.281, 13.754], [3.639, 5.305, 18.574], [8.57, 4.675, 12.954], [2.923, 2.555, 14.668], [6.45, 5.187, 19.214], [9.336, 4.674, 17.628], [1.794, 3.631, 15.422], [6.595, 5.579, 14.87], [5.803, 4.378, 12.525], [6.247, 4.157, 17.821], [5.827, 7.508, 17.044], [10.142, 10.062, 12.492], [2.021, 5.114, 17.954], [6.197, 8.393, 14.502], [0.841, 4.687, 13.05], [7.99, 1.314, 19.637], [1.527, 5.134, 16.246]]}, "run_times": ["melt and quench of 2 cells with the learned potential PET-MAD, 64 runs (180 atoms): 3,212 to 9,440 s each on 4 vCPUs (AMD EPYC, Intel Xeon).", "r²SCAN relaxation, 128 runs (180 atoms): 86 to 940 s each on 16 vCPUs (AMD EPYC, Intel Xeon).", "HSE06 single point, 4 runs (180 atoms): 495 to 1,134 s each on 16 vCPUs (AMD EPYC)."]}